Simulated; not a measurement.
{"formula": "Gd5Ru2O12", "space_group": "C2/m", "property": "Raman spectrum", "method": {"name": "harmonic modes at Γ, from force constants by displacements in r²SCAN", "program": "The DFT code, with our own scripts for the modes and their symmetries", "known_error": "In our tests on 11 magnets with a gap, ten of them with a U, half of 62 measured Raman lines were met within 1.2%, and nine in ten within 3.8%."}, "notes": ["Only a few kinds of bond are examined in naming a mode's motion, so it may also stretch others.", "At third order the DFT code takes a magnet only in a GGA without a U, whose gap is usually far too narrow, and the response may then be several times too large.", "The magnetic order has less symmetry than the atoms, and the modes are averaged over its domains, so any splitting that it causes is left out.", "Scattering by magnons is left out.", "The remaining notes are on the crystal's structure and ground state.", "r²SCAN can choose the wrong magnetic order, or give one to a crystal that really has none."], "caution": "The crystal's structure or ground state is in some doubt; see the notes after the results.", "structure": {"cell": {"a": 12.471, "b": 5.846, "c": 7.429, "beta": 107.47}, "sites": [["Gd", "2a", 0, 0, 0], ["Gd", "4i", 0.304, 0, 0.1412], ["Gd", "4i", 0.3097, 0, 0.6697], ["Ru", "4h", 0, 0.2356, 0.5], ["O", "4i", 0.0003, 0, 0.69], ["O", "4i", 0.4996, 0, 0.3228], ["O", "8j", 0.1539, 0.2507, 0.0756], ["O", "8j", 0.162, 0.2564, 0.5811]], "relaxed_in": "r²SCAN", "starting_structure": "a calculated one from the Open Quantum Materials Database"}, "values": {"lines_allowed_by_symmetry": 27, "strongest_line_cm-1": null, "strongest_line_percent_of_area": null, "strongest_line_efficiency_1e-9_per_cm_per_sr": null, "total_efficiency_1e-9_per_cm_per_sr": null, "lines": [{"frequency_cm-1": 108, "symmetry": "Ag", "kinetic_energy_and_motion": "Gd 99%"}, {"frequency_cm-1": 111, "symmetry": "Bg", "kinetic_energy_and_motion": "Gd 91%"}, {"frequency_cm-1": 130, "symmetry": "Ag", "kinetic_energy_and_motion": "Gd 98%"}, {"frequency_cm-1": 144, "symmetry": "Ag", "kinetic_energy_and_motion": "Gd 98%"}, {"frequency_cm-1": 168, "symmetry": "Bg", "kinetic_energy_and_motion": "Gd 80%, Ru 18%"}, {"frequency_cm-1": 183, "symmetry": "Ag", "kinetic_energy_and_motion": "Gd 87%"}, {"frequency_cm-1": 190, "symmetry": "Bg", "kinetic_energy_and_motion": "Ru 74%, O 22%"}, {"frequency_cm-1": 228, "symmetry": "Ag", "kinetic_energy_and_motion": "O 90%"}, {"frequency_cm-1": 230, "symmetry": "Bg", "kinetic_energy_and_motion": "Ru 52%, O 31%, Gd 17%"}, {"frequency_cm-1": 299, "symmetry": "Bg", "kinetic_energy_and_motion": "O 75%, Ru 22%"}, {"frequency_cm-1": 299, "symmetry": "Bg", "kinetic_energy_and_motion": "O 91%"}, {"frequency_cm-1": 325, "symmetry": "Bg", "kinetic_energy_and_motion": "O 95%"}, {"frequency_cm-1": 330, "symmetry": "Ag", "kinetic_energy_and_motion": "Ru 71%, O 27%"}, {"frequency_cm-1": 348, "symmetry": "Ag", "kinetic_energy_and_motion": "O 98%"}, {"frequency_cm-1": 369, "symmetry": "Bg", "kinetic_energy_and_motion": "O 99%"}, {"frequency_cm-1": 374, "symmetry": "Ag", "kinetic_energy_and_motion": "O 98%"}, {"frequency_cm-1": 389, "symmetry": "Bg", "kinetic_energy_and_motion": "O 99%"}, {"frequency_cm-1": 436, "symmetry": "Ag", "kinetic_energy_and_motion": "O 82%, Ru 17%"}, {"frequency_cm-1": 443, "symmetry": "Ag", "kinetic_energy_and_motion": "O 99%"}, {"frequency_cm-1": 450, "symmetry": "Bg", "kinetic_energy_and_motion": "O 98%; stretches Ru–O"}, {"frequency_cm-1": 487, "symmetry": "Ag", "kinetic_energy_and_motion": "O 98%; stretches Ru–O"}, {"frequency_cm-1": 497, "symmetry": "Bg", "kinetic_energy_and_motion": "O 99%; stretches Ru–O"}, {"frequency_cm-1": 501, "symmetry": "Ag", "kinetic_energy_and_motion": "O 97%"}, {"frequency_cm-1": 520, "symmetry": "Ag", "kinetic_energy_and_motion": "O 99%"}, {"frequency_cm-1": 584, "symmetry": "Bg", "kinetic_energy_and_motion": "O 87%; stretches Ru–O"}, {"frequency_cm-1": 665, "symmetry": "Ag", "kinetic_energy_and_motion": "O 97%; stretches Ru–O"}, {"frequency_cm-1": 714, "symmetry": "Ag", "kinetic_energy_and_motion": "O 99%; stretches Ru–O"}], "optical_modes_by_where_symmetry_allows_them": {"Raman": "15Ag + 12Bg", "infrared": "11Au + 16Bu"}}, "ground_state": {"method": "r²SCAN", "program": "dft", "energy_above_hull_meV_per_atom": 0, "magnetic_order": "antiferromagnetic"}, "notes_on_the_results": {"notes": ["The run for the Raman lines' strengths gave no result.", "A separate calculation of its harmonic spectrum, by frozen waves, found no imaginary mode at its own wavevectors.", "The remaining notes are on the crystal's structure and ground state.", "Without a U, the gap in r²SCAN of a compound with moments on an open d shell can be several times too narrow.", "The ground state leaves out spin–orbit coupling, which is strong on Ru, and can change or remove the moments, and with them the order and any gap."]}, "run_times": {"this_property": ["r²SCAN finite-difference Γ-point phonons with their ground state (38 atoms, 60 k-points, spin-polarised): 53 min on 16 vCPUs (AMD EPYC).", "PBEsol single point (38 atoms, 18 k-points, spin-polarised): 13 s on 16 vCPUs (AMD EPYC).", "PBEsol DFPT Raman tensors and χ⁽²⁾ with their ground state (38 atoms, 36 k-points, 144-point k-mesh for the field's response in a reduced basis, spin-polarised): 3.5 h on 32 vCPUs (Intel Xeon).", "Together these used 126 vCPU-hours."]}}